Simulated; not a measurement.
{"material": "ZnO with Co on 4.17% of the cation sites, stress-free", "series": ["ZnO with 2 X on cation sites, in a cell of 48 formula units, stress-free: the element X changes", "ZnO with n Co on cation sites, in a cell of 48 formula units, stress-free: the number n changes"], "method": "Plane-wave PAW DFT in our DFT code, with static nuclei, in a neutral periodic cell of 48 formula units, Zn46Co2O48. Structures were searched with the learned potential PET-MAD, which also proposed the steps, and relaxed on r²SCAN+rVV10's forces at the k-point (¼, ¼, ¼). Values in r²SCAN, PBEsol and LDA are each relaxed again in that functional, on its own lattice, and HSE06's are single points on the r²SCAN+rVV10 structures. Energies, gaps and charges are taken on four k-points that include Γ, after a search for lower electronic states, which also tries spin in the main method, and in the others if the gap is narrow. A gap is between the last filled and the first empty level there, a defect's included. The smooth cutoff is centred at 570 eV, or 510 eV in HSE06. The cell's size and c/a are free, and it keeps its hexagonal shape. The cations are in one fixed quasi-random arrangement. The moments of Co start high and parallel, and there is no Hubbard U. The search for lower states seldom changes that order, though opposed moments can lie lower, and by unlike amounts in different structures. Coordinations are Hoppe's effective ones, with their weighted bond lengths. The dopants' and vacancies' sites aren't searched again in the reversed state, so it can differ in energy. Uniform reversal is a climbing elastic band on which the columns of atoms along c are held in step. The atoms are otherwise free. A barrier is its top over the starting state. That top wasn't tested for a second unstable direction, so a lower way may lie beside it. The polarisation is half the charge that a reversal moves along c, by Berry phases. Those phases, and the images' and the reversed state's energies, are at (¼, ¼, ¼). The steepest slope is the field along c at which the band's own path would run downhill throughout. Nothing is relaxed in a field, so it only estimates the intrinsic coercive field. Real films switch by nuclei and moving walls, at lower fields. The free path holds no atoms, and its barrier depends on the cell's size. It was searched with PET-MAD, on which its way between the saddles rests. The other methods have only the saddle that is highest in the main one.", "known_errors": ["The checks against measurements give mean differences, for r²SCAN+rVV10 unless another method is named. Our marks were set beforehand. A value's is in brackets, and changes between compositions or stresses have to be within 50% of their size, with 80% going the right way.", "The polarisation, against the remanent one of AlScN, AlBN, AlYN, AlGdN, GaScN and ZnMgO films: 7% off on 15 values (mark 10%); the changes are 37% off; 6 of 6 go the right way. This met our marks.", "The steepest slope of a uniform reversal's energy against its polarisation, in stress-free cells, against alloy films' coercive fields: 4.0 times as large on 9 values (mark 50%). This missed our marks. In clamped AlScN it's 6 times. Films switch by nuclei and moving walls.", "That slope's relative changes, against those of coercive fields: the changes are 39% off; 12 of 14 go the right way. This met our marks.", "Barriers have no measured values. Other dopants weren't checked, nor the effects of vacancies.", "VASP's r²SCAN+rVV10 differs by 1% on 6 barriers (of 228 meV per formula unit on average).", "In undoped crystals, on 24 barriers (of 409 meV per formula unit on average), the differences from the RPA are 3% for r²SCAN+rVV10, 4% for r²SCAN, 8% for PBEsol, 4% for LDA and 2% for HSE06.", "The free path is searched twice, the second time harder, and the lower sound one is kept. ", "Our DFT code warns that the Berry phases' mesh is coarse, but 2×2×4 k-points changed 7 polarisations by 0.2% at most.", "Another quasi-random arrangement of the dopants changed 12 uniform barriers by 4% on average, and 19 meV per formula unit at most."], "doubts": ["Some of these results are doubtful; see the notes after them."], "starting_state": {"r²SCAN+rVV10": {"a_A": 3.225, "c_A": 5.197, "c_over_a": 1.611, "mean_u": 0.3795, "least_and_most_buckling_of_a_column_A": [0.62, 0.63], "volume_per_cation_site_A3": 23.41, "by_element": {"Zn": {"coordination": 4.0, "bond_A": 1.966, "bader_charge_e": 1.29}, "Co": {"coordination": 4.0, "bond_A": 1.97, "bader_charge_e": 1.28}, "O": {"coordination": 4.0, "bond_A": 1.967, "bader_charge_e": -1.29}}, "moment_muB": 6.0}, "gap_eV": {"r²SCAN+rVV10": 0.09, "HSE06": 2.05}}, "uniform_reversal": {"by the layered hexagonal structure": {"motion": "Each buckled layer flattens, and buckles the other way.", "barrier_meV_per_formula_unit": {"r²SCAN+rVV10": 107.9, "r²SCAN": 119.3, "PBEsol": 121.8, "LDA": 123.2, "HSE06": 132.4}, "no_polarisation": {"r²SCAN+rVV10": "The gap falls under 0.15 eV on this route.", "r²SCAN": "The gap falls under 0.15 eV on this route.", "PBEsol": "The gap falls under 0.15 eV on this route.", "LDA": "The gap falls under 0.15 eV on this route."}, "reversed_state's_energy_meV_per_formula_unit": {"r²SCAN+rVV10": 0.0, "r²SCAN": 0.0, "PBEsol": 0.0, "LDA": 0.0}, "r²SCAN+rVV10": {"images": {"energy_meV_per_formula_unit": [0.0, 7.4, 26.3, 51.8, 80.5, 102.9, 108.3, 101.8, 80.8, 52.2, 26.6, 7.6, 0.0], "largest_force_left_eV_per_A": 0.06}}, "top": {"r²SCAN+rVV10": {"a_A": 3.413, "c_A": 4.44, "c_over_a": 1.301, "mean_u": 0.5021, "least_and_most_buckling_of_a_column_A": [-0.01, -0.01], "volume_per_cation_site_A3": 22.39, "by_element": {"Zn": {"coordination": 4.4, "bond_A": 2.024, "bader_charge_e": 1.31}, "Co": {"coordination": 4.4, "bond_A": 2.022, "bader_charge_e": 1.29}, "O": {"coordination": 4.4, "bond_A": 2.024, "bader_charge_e": -1.31}}, "moment_muB": 6.0}, "gap_eV": {"r²SCAN+rVV10": 0.2, "HSE06": 2.16}}}}, "lowest_free_path_found": {"search": "PET-MAD relaxed 10 paths, towards 1 reversed state. The one that was kept, by its r²SCAN+rVV10 top, began as the route by the layered hexagonal structure, taken by single columns. It has 19 high summits in PET-MAD, of which r²SCAN+rVV10 refined 2.", "barrier_meV_per_formula_unit": {"r²SCAN+rVV10": 66.3, "r²SCAN": 61.2, "PBEsol": 58.3, "LDA": 65.4, "HSE06": 55.1}, "r²SCAN+rVV10": {"barrier_eV_per_cell": 3.18, "barrier_over_the_lowest_uniform_one": 0.61, "columns_at_the_top": {"under a fifth of the way": 17, "on their way": 1, "over four fifths of the way": 6}}, "top": {"r²SCAN+rVV10": {"a_A": 3.254, "c_A": 5.211, "c_over_a": 1.602, "mean_u": 0.4421, "least_and_most_buckling_of_a_column_A": [-0.58, 0.63], "volume_per_cation_site_A3": 23.89, "by_element": {"Zn": {"coordination": 3.9, "bond_A": 1.963, "bader_charge_e": 1.29}, "Co": {"coordination": 4.0, "bond_A": 1.965, "bader_charge_e": 1.28}, "O": {"coordination": 3.9, "bond_A": 1.963, "bader_charge_e": -1.29}}, "moment_muB": 6.0}, "gap_eV": {"r²SCAN+rVV10": 0.07, "HSE06": 1.99}}}, "changes": {"from": "ZnO, stress-free", "the barrier to uniform reversal by the layered hexagonal structure, in meV per formula unit": {"r²SCAN+rVV10": 0.3, "r²SCAN": 0.5, "PBEsol": 0.1, "LDA": -1.2, "HSE06": 1.2, "methods_agree_on_the_sign": "too close to tell"}, "the barrier on the lowest free path found, in meV per formula unit": {"r²SCAN+rVV10": -0.6, "r²SCAN": -0.7, "PBEsol": -1.5, "LDA": -1.8, "HSE06": -0.6, "methods_agree_on_the_sign": "too close to tell"}}, "r²SCAN+rVV10_structure_at_the_top_by_the_layered_hexagonal_structure": {"cell_A": [[10.238, 0.0, 0.0], [0.0, 11.821, 0.0], [0.0, 0.0, 8.881]], "fractional_positions": {"Zn": "0.9999 0.0000 0.9697; 0.1668 0.2499 0.9697; 0.0000 0.1667 0.2194; 0.1668 0.4166 0.2193; 0.9995 0.0000 0.4691; 0.1666 0.2501 0.4689; 0.9999 0.1667 0.7193; 0.1668 0.4167 0.7193; 0.0001 0.4999 0.9694; 0.1668 0.7503 0.9698; 0.0004 0.6667 0.2197; 0.1676 0.9175 0.2200; 0.0001 0.5000 0.4693; 0.1666 0.7501 0.4690; 0.0001 0.6666 0.7190; 0.1660 0.9165 0.7192; 0.3333 0.0000 0.9678; 0.4999 0.2499 0.9697; 0.3334 0.1656 0.2200; 0.4998 0.4165 0.2197; 0.5002 0.2502 0.4689; 0.3334 0.1671 0.7190; 0.5001 0.4167 0.7189; 0.3334 0.5001 0.9693; 0.4996 0.7504 0.9701; 0.3332 0.6669 0.2198; 0.4988 0.9173 0.2204; 0.3334 0.5002 0.4693; 0.5011 0.7494 0.4684; 0.3334 0.6668 0.7189; 0.5003 0.9163 0.7186; 0.6665 0.9999 0.9698; 0.8333 0.2500 0.9693; 0.6667 0.1665 0.2193; 0.8335 0.4166 0.2197; 0.6668 0.9998 0.4689; 0.8332 0.2501 0.4694; 0.6667 0.1666 0.7193; 0.8333 0.4168 0.7189; 0.6667 0.4995 0.9696; 0.8340 0.7501 0.9695; 0.8334 0.9166 0.2197; 0.6667 0.5010 0.4687; 0.8324 0.7492 0.4688; 0.6666 0.6666 0.7212; 0.8332 0.9164 0.7190", "Co": "0.3332 0.9999 0.4755; 0.6667 0.6667 0.2140", "O": "0.0000 0.0000 0.2208; 0.1667 0.2500 0.2208; 0.9999 0.1667 0.4704; 0.1668 0.4167 0.4706; 0.9997 0.0000 0.7200; 0.1667 0.2499 0.7199; 0.0001 0.1667 0.9703; 0.1668 0.4165 0.9701; 0.0002 0.5000 0.2204; 0.1667 0.7505 0.2208; 0.9999 0.6667 0.4700; 0.1667 0.9169 0.4706; 0.0000 0.5000 0.7203; 0.1667 0.7500 0.7201; 0.0004 0.6666 0.9708; 0.1665 0.9168 0.9707; 0.3332 0.0000 0.2227; 0.5001 0.2499 0.2208; 0.3334 0.1665 0.4700; 0.5000 0.4168 0.4699; 0.3334 0.0000 0.7228; 0.5000 0.2501 0.7200; 0.3333 0.1667 0.9710; 0.4999 0.4165 0.9707; 0.3334 0.5002 0.2201; 0.5002 0.7500 0.2209; 0.3334 0.6669 0.4700; 0.4997 0.9166 0.4697; 0.3335 0.5002 0.7206; 0.5000 0.7501 0.7197; 0.3333 0.6668 0.9707; 0.4999 0.9167 0.9715; 0.6667 0.9999 0.2207; 0.8332 0.2499 0.2202; 0.6667 0.1665 0.4707; 0.8332 0.4167 0.4699; 0.6666 0.9998 0.7200; 0.8333 0.2501 0.7205; 0.6666 0.1666 0.9700; 0.8335 0.4167 0.9708; 0.6667 0.5001 0.2204; 0.8333 0.7498 0.2200; 0.6667 0.6666 0.4689; 0.8332 0.9162 0.4701; 0.6667 0.4999 0.7201; 0.8335 0.7499 0.7204; 0.6666 0.6666 0.9684; 0.8332 0.9168 0.9707"}}, "notes_on_the_results": {"doubts": ["In r²SCAN+rVV10 the wurtzite phase has almost no gap, for which these k-points are few.", "In r²SCAN+rVV10 the free path's top has almost no gap, for which these k-points are few."]}, "run_times": ["one route's r²SCAN+rVV10 relaxations and elastic bands in our DFT code, with starts and steps from PET-MAD (96 atoms): 2,431 s on 8 vCPUs (AMD EPYC 9755).", "a search for paths with PET-MAD, and its r²SCAN+rVV10 saddles in our DFT code, 2 runs (96 atoms): 1,407 to 4,393 s each on 16 vCPUs (AMD EPYC 9755, Intel Xeon 6975P-C).", "r²SCAN+rVV10 single points in our DFT code, with a search for lower electronic states and Bader charges (96 atoms): 2,767 s on 8 vCPUs (AMD EPYC 9755).", "the phases, bands and saddle relaxed again in r²SCAN, in our DFT code, with steps from PET-MAD (96 atoms): 1,769 s on 8 vCPUs (AMD EPYC 9755).", "r²SCAN single points in our DFT code, with a search for lower electronic states (96 atoms): 3,088 s on 8 vCPUs (AMD EPYC 9755).", "the phases, bands and saddle relaxed again in PBEsol, in our DFT code, with steps from PET-MAD (96 atoms): 1,187 s on 8 vCPUs (AMD EPYC 9755).", "PBEsol single points in our DFT code, with a search for lower electronic states (96 atoms): 1,873 s on 8 vCPUs (AMD EPYC 9755).", "the phases, bands and saddle relaxed again in LDA, in our DFT code, with steps from PET-MAD (96 atoms): 1,110 s on 8 vCPUs (AMD EPYC 9755).", "LDA single points in our DFT code, with a search for lower electronic states (96 atoms): 1,268 s on 8 vCPUs (AMD EPYC 9755).", "HSE06 single points in our DFT code, with a search for lower electronic states (96 atoms): 135 s on one H100.", "r²SCAN+rVV10 single points in our DFT code, with a search for lower electronic states and Berry phases (96 atoms): 2,171 s on 8 vCPUs (AMD EPYC 9755).", "r²SCAN single points in our DFT code, with a search for lower electronic states and Berry phases (96 atoms): 2,737 s on 8 vCPUs (AMD EPYC 9755).", "PBEsol single points in our DFT code, with a search for lower electronic states and Berry phases (96 atoms): 1,459 s on 8 vCPUs (AMD EPYC 9755).", "LDA single points in our DFT code, with a search for lower electronic states and Berry phases (96 atoms): 1,193 s on 8 vCPUs (AMD EPYC 9755)."]}